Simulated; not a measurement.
{"formula": "Y2Te", "space_group": "Pnma", "property": "relaxed structure and formation energy", "method": {"name": "r²SCAN+rVV10", "program": "dft", "known_error": "On compounds with a large volume per atom in our tests, it missed measured formation enthalpies by 0.06 eV per atom and volumes by 1.7% on average. Its competing phases and elements may have used any of our builds. Put on one zero, their energies agreed within 0.13 meV per atom in nine of ten, but about one magnetic run in fifty ended in another state."}, "notes": ["A learned potential took the relaxation's first steps, and DFT finished it. No distortion of lower symmetry was looked for, except any that an order of spins or orbitals brings, so the crystal may be unstable against one.", "The values with spin–orbit coupling rest on a further run, with no atom moved and the spins started along c. All the others leave it out.", "The hull is built from a list of measured and predicted phases of these elements, in the same method. Most of those were relaxed by a learned potential and then loosely by DFT, which in a few left the potential's cell as it was.", "In our tests the cohesive energies of 22 transition metals missed by 0.4 eV per atom on average, and a compound carries its elements' errors in proportion.", "The states at the Fermi level are averaged over about 0.1 eV.", "A label such as Y1 counts that element's sites, in the structure's order.", "The formation energy is relative to hcp Y (ferromagnetic in r²SCAN+rVV10, unlike the real metal; the moments lower that metal by about 40 meV per Y atom) and trigonal Te."], "caution": "Some of these results are doubtful; see the notes after them.", "values": {"formation_energy_eV_per_atom": -1.024, "energy_above_hull_meV_per_atom": 48, "cohesive_energy_eV_per_atom": 4.75, "band_gap_eV": 0.0, "states_at_fermi_level_per_eV_per_atom": 0.7, "unenhanced_sommerfeld_coefficient_mJ_per_K2_per_mol_of_atoms": 1.65, "density_g_per_cm3": 5.89, "volume_Å3_per_atom": 28.71, "magnetic_order": "ferromagnetic", "kind_of_order_is_decided_in_this_method": false, "net_moment_μB_per_formula_unit": 0.23, "formation_energy_with_spin_orbit_eV_per_atom": -1.018, "band_gap_with_spin_orbit_eV": 0.0, "states_at_fermi_level_with_spin_orbit_per_eV_per_atom": 0.7, "dimensions_of_bonding": 3, "is_polar": false, "nearest_neighbours_Å": {"Y–Te": 3.11}, "neighbours": {"Y1": "4 Te (2 at 3.12 and 2 at 3.15 Å) and 9 Y at 3.61 to 3.99 Å", "Y2": "4 Te (2 at 3.11, 1 at 3.14 and 1 at 3.18 Å) and 9 Y at 3.48 to 3.96 Å", "Te": "8 Y at 3.11 to 3.18 Å"}, "lowest_mixture_of_other_formulas": [{"formula": "Y8Te3", "space_group": "C2/m", "share_of_atoms": 0.524, "formation_energy_eV_per_atom": -0.882, "structure_is_from": "the Materials Project"}, {"formula": "Y3Te2", "space_group": "Pnma", "share_of_atoms": 0.476, "formation_energy_eV_per_atom": -1.281, "structure_is_from": "Alexandria"}], "energy_above_that_mixture_meV_per_atom": 48}, "structure": {"cell": {"a": 8.229, "b": 3.963, "c": 10.566}, "sites": [["Y", "4c", 0.0046, 0.25, 0.1641], ["Y", "4c", 0.3408, 0.25, 0.9451], ["Te", "4c", 0.1975, 0.25, 0.6701]], "relaxed_in": "r²SCAN+rVV10", "before_relaxation": {"source": "a calculated one from the Alexandria database", "space_group": "Pnma", "cell": {"a": 8.264, "b": 3.958, "c": 10.63}, "sites": [["Y", "4c", 0.0039, 0.25, 0.1639], ["Y", "4c", 0.341, 0.25, 0.9438], ["Te", "4c", 0.1978, 0.25, 0.6691]]}}, "notes_on_the_results": {"notes": ["Through its 4 Te, Y1 shares edges with 8 Y, and corners with 12 Y (Y–Te–Y 71 to 145°). Through its 4 Te, Y2 shares edges with 6 Y, and corners with 16 Y (Y–Te–Y 71 to 141°).", "Another structure of this formula, one built by analogy with a form of Dy₂Te, in space group Pnma too but with its atoms arranged differently, lies 47 meV per atom below the crystal. That structure has a formation energy of −1.071 eV per atom and 28.8 Å³ per atom, and is listed with 36 atoms in its primitive cell. On its own mesh of k-points, that structure's gap is zero in r²SCAN+rVV10 (a full calculation may find another magnetic order, and a gap that differs by about 1 eV).", "The magnetic order is undecided, since the lowest states are too close to rank with confidence. DFT often gives a metal weak moments that the real one lacks, so this one's may not be real."]}, "run_times": {"relaxation_and_ground_state": ["The learned potential PET-MAD, first guess at the structure, which DFT may not use (12 atoms): 13 s on 4 vCPUs (Intel Xeon).", "r²SCAN+rVV10 single point, 2 runs (12 atoms): 20 s (108 k-points, light settings) and 32 s (36 k-points, spin-polarised) on 4 vCPUs.", "r²SCAN+rVV10 single point, 10 runs (12 atoms): from 10 s (264 k-points) to 42 s (264 k-points, spin-polarised) on 16 vCPUs (AMD EPYC), summing to 3.3 min.", "r²SCAN+rVV10 relaxation, 3 runs (12 atoms): from 13 s (120 k-points, 4 steps) to 51 s (120 k-points, spin-polarised, 6 steps) on 16 vCPUs, summing to 83 s.", "r²SCAN+rVV10 single point with band energies (12 atoms, 264 k-points, bands at 143 k-points, spin-polarised): 62 s on 16 vCPUs (AMD EPYC).", "r²SCAN+rVV10 single point with density of states (12 atoms, 72 k-points, 576-point k-mesh for the density of states, spin-polarised): 30 s on 16 vCPUs (AMD EPYC).", "r²SCAN+rVV10+SOC single point with density of states (12 atoms, 72 k-points, 576-point k-mesh for the density of states): 2.0 min on 16 vCPUs (AMD EPYC).", "Together these used 2.3 vCPU-hours."]}}